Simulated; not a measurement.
{"formula": "AlTaO4", "space_group": "Pbcn", "property": "spin–orbit splittings at the band edges", "method": {"name": "r²SCAN with spin–orbit coupling", "program": "dft", "known_error": "In our tests on 11 semiconductors with no atom heavier than tellurium, r²SCAN's split-off energies were typically 5% under the measured ones (in Carrier and Wei, arXiv:cond-mat/0403409), while its gaps are usually too narrow, and its spin splittings have had only one test against measurement (Sakano et al., arXiv:1205.3005)."}, "notes": ["The bands, and so the gap, were made self-consistent with spin–orbit coupling, with no atom moved.", "The crystal has an inversion, which with time reversal keeps every level twofold, so no band's spins are split.", "Coordinates of k are in the reciprocal axes of the conventional cell.", "The remaining notes are on the crystal's structure and ground state.", "In a wide-gap oxide of Ti, V, Nb, Ta, Mo or W, the gap in r²SCAN is typically 0 to 15% below the measured edge of absorption, by our tests."], "values": {"r²SCAN_gap_without_the_coupling_eV": 3.9, "r²SCAN_gap_with_the_coupling_eV": 3.88, "valence_top_at": "near k = (0.4, 0, 0)", "conduction_bottom_at": "near k = (0, 0, 0.42)", "valence_spin_splitting_meV": 0, "valence_spin_splitting_coefficient_α_eV_Å": 0, "conduction_spin_splitting_meV": 0, "conduction_spin_splitting_coefficient_α_eV_Å": 0}, "structure": {"cell": {"a": 4.473, "b": 11.287, "c": 4.758}, "sites": [["Al", "4c", 0, 0.0652, 0.25], ["Ta", "4c", 0, 0.3319, 0.25], ["O", "8d", 0.2261, 0.1873, 0.081], ["O", "8d", 0.2329, 0.0574, 0.577]], "relaxed_in": "r²SCAN", "starting_structure": "a measured one from the Crystallography Open Database"}, "ground_state": {"method": "r²SCAN", "program": "dft", "energy_above_hull_meV_per_atom": 0, "magnetic_order": "none"}, "notes_on_the_results": {"notes": ["Without the coupling, neither edge is a threefold level that lies clear of the other bands, so no split-off energy is given."]}, "run_times": {"this_property": ["r²SCAN+SOC single point with band energies (24 atoms, 40 k-points, with a search for the band edges): 8.4 min on 16 vCPUs (AMD EPYC)."]}}